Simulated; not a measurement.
{"formula": "Cu3GeO2(PO4)2", "space_group": "P2_1/m", "property": "pair of antisites", "of": {"defect": "Cu and Ge on each other's sites", "charge": 0}, "method": {"name": "r²SCAN supercell, relaxed in a fixed cell", "program": "dft", "known_error": "It wasn't checked against measurement; in our tests larger cells changed it by up to 0.52 eV, and may change it by more where the two atoms aren't neighbours or leave their sites."}, "notes": ["Two nearby atoms of unlike elements, from among Cu and Ge, were exchanged in an antiferromagnetic supercell of 128 atoms that repeats every 11.7 Å, and all atoms were relaxed in the fixed cell.", "Only the neutral defect was calculated, though in a crystal with a gap a charged one may cost less.", "An element's sites are numbered in the order in which the structure lists them.", "The remaining notes are on the crystal's structure and ground state.", "r²SCAN can choose the wrong magnetic order, or give one to a crystal that really has none."], "caution": "The crystal's structure or ground state is in some doubt; see the notes after the results.", "values": {"energy_to_exchange_two_nearby_atoms_eV": 2.57}, "structure": {"cell": {"a": 4.665, "b": 8.295, "c": 9.607, "beta": 104.33}, "sites": [["Cu", "2a", 0, 0, 0], ["Cu", "4f", 0.0562, 0.0656, 0.3326], ["Ge", "2e", 0.313, 0.25, 0.8235], ["P", "2e", 0.5032, 0.25, 0.1323], ["P", "2e", 0.5927, 0.25, 0.5464], ["O", "2e", 0.2967, 0.25, 0.43], ["O", "2e", 0.52, 0.25, 0.6966], ["O", "2e", 0.605, 0.25, 0.9859], ["O", "2e", 0.7947, 0.25, 0.2501], ["O", "4f", 0.1129, 0.0749, 0.8271], ["O", "4f", 0.232, 0.5984, 0.4657], ["O", "4f", 0.325, 0.0978, 0.1387]], "relaxed_in": "r²SCAN", "starting_structure": "a calculated one from the Materials Project"}, "ground_state": {"method": "r²SCAN", "program": "dft", "energy_above_hull_meV_per_atom": 17, "magnetic_order": "antiferromagnetic"}, "notes_on_the_results": {"notes": ["The cheapest pair is Cu2–Ge (3.28 Å), whose exchange takes 2.57 eV.", "The mean distance to the atoms that were nearest to each site goes from 1.96 to 1.87 Å with Ge on Cu2's site (4 O, which end at 1.74 to 1.99 Å) and from 1.75 to 1.94 Å with Cu on Ge's site (4 O, which end at 1.78 to 2.14 Å). The distances that shorten by 0.4 Å or more, to under 3.6 Å, are 1 Ge–O from 2.63 to 1.93 Å, 1 Ge–P from 3.67 to 3.21 Å, 1 Cu–O from 3.33 to 2.86 Å, 1 Ge–O from 3.71 to 3.29 Å, 3 O–O from 3.69 to 3.24 Å and 2 O–O from 3.88 to 3.32 Å.", "The exchanged atoms' moments: Cu −0.6 μB, against −0.7 on its own site. Each is counted in a sphere whose size follows the atom's shortest bond, so part of a change can come from that. The crystal's gap in r²SCAN is 1.56 eV, and the swap leaves 4.0 electrons in it, about 0.6 eV above the valence band (from 0.4 to 0.8 eV in this cell), and 2.0 empty states in it, about 1.2 eV above the valence band. Further filled levels lie up to about 0.2 eV above the valence band.", "A learned potential (PET-OMat) gave DFT its first guesses. It also pushed the atoms around this pair to look for other minima, and the lowest that it reached in that way led DFT to the form that counts. Also relaxed: Cu2–Ge (3.28 Å) from its first guess, 0.04 eV higher; Cu1–Ge (3.25 Å) from a pushed guess, 0.40 eV higher; Cu1–Ge (3.25 Å) from its first guess, 0.45 eV higher.", "The remaining notes are on the crystal's structure and ground state.", "Without a U, the gap in r²SCAN of a compound with moments on an open d shell can be several times too narrow."]}, "run_times": {"this_property": ["The learned potential PET-OMat, relaxations of a supercell with an antisite pair (128 atoms, 2 defect positions): 3.9 min on 16 vCPUs (AMD EPYC).", "r²SCAN relaxation in a fixed cell, 7 runs (128 atoms, 4 k-points, spin-polarised): from 84 s to 2.3 min (both of those: 6 steps) on 16 vCPUs (AMD EPYC), summing to 12 min.", "r²SCAN single point, 8 runs (spin-polarised): from 13 s (64 atoms, 8 k-points) to 4.1 min (128 atoms, 16 k-points) on 16 vCPUs (AMD EPYC), summing to 12 min.", "Together these used 7.5 vCPU-hours.", "Its runs, timed or not, include those on the perfect crystal."]}}